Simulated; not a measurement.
{"formula": "K2TcO4", "space_group": "C2/m", "property": "refractive index and optical absorption", "method": {"name": "r²SCAN by independent particles, moved to HSE06's gap, without excitons, local fields, phonons or spin–orbit coupling", "program": "dft", "known_error": "We have no test on magnets, and in our tests on 54 other crystals with direct gaps over 1.2 eV, it missed the refractive index measured below the gap by 3% on average."}, "notes": ["The onsets share the error of HSE06's gap. In our one test on a magnet of a 4d or 5d metal HSE06's gap was about 2 eV wider than the measured one, and in 44 magnetic insulators of 3d metals it missed by 0.7 eV on average.", "The remaining notes are on the crystal's structure and ground state.", "r²SCAN can choose the wrong magnetic order, or give one to a crystal that really has none."], "caution": "Some of these results are doubtful; see the notes after them.", "values": {"refractive_index_at_long_wavelengths": 1.8, "electronic_permittivity": 3.24, "refractive_index_at_589_nm": 1.84, "refractive_index_at_589_nm_by_polarisation": {"nearly perpendicular to the ab plane": 1.79, "at 16° from a": 1.86, "at 16° from b": 1.87}, "birefringence_at_long_wavelengths": 0.064, "birefringence_at_589_nm": 0.078, "abbe_number": null, "onset_of_direct_absorption_at_1_per_μm_eV": 2.84, "onset_above_band_gap_eV": 0.88, "onset_of_direct_absorption_at_10_per_μm_eV": 2.89, "direct_absorption_at_589_nm_per_μm": 0.54, "efficiency_of_an_ideal_solar_cell_0.5_μm_thick_by_direct_absorption_percent": 5.0}, "structure": {"cell": {"a": 12.445, "b": 6.06, "c": 7.441, "beta": 116.22}, "sites": [["K", "4i", 0.0129, 0, 0.2357], ["K", "4i", 0.3445, 0, 0.2478], ["Tc", "4i", 0.3225, 0, 0.7713], ["O", "4i", 0.1647, 0, 0.6319], ["O", "4i", 0.4149, 0, 0.6468], ["O", "8j", 0.1444, 0.2538, 0.0869]], "relaxed_in": "r²SCAN", "starting_structure": "a guess, made by putting other elements into another crystal's structure, and relaxing or resizing it with learned potentials"}, "ground_state": {"method": "r²SCAN", "program": "dft", "energy_above_hull_meV_per_atom": 0, "magnetic_order": "antiferromagnetic"}, "notes_on_the_results": {"notes": ["Every transition is moved up by 1.42 eV, which makes the least direct gap 1.98 eV, as in HSE06. The band gap in HSE06 is 1.96 eV, and without phonons nothing is absorbed between the two.", "The transition across r²SCAN's least direct gap is forbidden or nearly so: its Kane energy 2|p|²/m is under 0.01 eV. No transition at that point up to 3.0 eV higher has a mean Kane energy of 1 eV.", "Direct absorption that is under 1 per μm, but can still matter in a thick piece, begins at the least direct gap of 1.98 eV.", "The polarisations' onsets lie close together: their spread, from where one reaches 1 per μm to where all do, is 0.03 eV.", "Up to 9 eV, the mean ε₂, smoothed by 0.1 eV, has 7 peaks, of which the lowest in energy and the most prominent are 0.50 at 2.9 eV, 3.6 at 5.7 eV, 3.9 at 6.2 eV and 5.7 at 8.8 eV.", "Light of 589 nm lies above the direct gap, so the index there is the real part of a complex one, which we haven't tested and which can change fast with the wavelength. The mean index rises by 0.0391 from 656 to 486 nm, for an Abbe number of 21.5, which doesn't count, since the crystal absorbs at or near those wavelengths.", "Sunlight (AM1.5G) offers 15.5 mA/cm² above the band gap of 1.96 eV, of which a film 500 nm thick on a mirror, with no reflection at its front, absorbs 3.4. With only the radiative loss of a perfect absorber with that gap, a film's efficiency would be 5.0%. That is as uncertain as the absorption near the edge.", "The shift exceeds the gap that it corrects, so the strength of the absorption near the edge is uncertain. Where that absorption is strong, the index is uncertain too, even at long wavelengths. In a magnet one shift for all transitions is crude, and those within an ion's own shell, which colour many such crystals, are missing.", "HSE06 can hold up moments and open a false gap in a compound of a 4d or 5d metal that is really a metal, as many ruthenates and molybdates are.", "The remaining notes are on the crystal's structure and ground state.", "Without a U, the gap in r²SCAN of a compound with moments on an open d shell can be several times too narrow."]}, "run_times": {"this_property": ["HSE06 single point with band energies (28 atoms, 18 k-points, bands at 6 k-points, spin-polarised): 36 s on 32 vCPUs (Intel Xeon).", "r²SCAN single point with independent-particle optics (28 atoms, 108 k-points, 234 bands, k·p interpolation between the k-points, spin-polarised): 98 s on 16 vCPUs (AMD EPYC).", "r²SCAN single point with independent-particle optics (28 atoms, 108 k-points, 1 k-point for the optics, 58 empty bands, spin-polarised): 3.4 min on 16 vCPUs (Intel Xeon).", "Together these used 1.7 vCPU-hours."]}}